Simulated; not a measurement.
{"formula": "K2La2PaSe6", "space_group": "C2/m", "property": "effective masses", "method": {"name": "r²SCAN+rVV10 without spin–orbit coupling or phonons, as the bare bands' conductivity masses, averaged over each edge's carriers at 300 K", "program": "The DFT code and BoltzTraP2 26.3.1"}, "notes": ["A carrier's mass is the harmonic mean over directions.", "The distance to the next band is the least at one k-point, among the states within 0.1 eV of the edge.", "A density-of-states mass is that of one band with both spins which would hold as many carriers.", "The moments are held in their order, which a real crystal may have lost at 300 K. Another order, even of nearly the same energy, can halve or double a heavy mass.", "Values are capped at 50 mₑ. A heavier mass is only rough, and the interpolation's noise can make it far too light.", "In reality an actinide's 5f bands are much changed by spin–orbit coupling and by correlation, which are left out, so the figures for any edge that is made of them are only a rough guide.", "Coordinates of k are in the reciprocal axes of the conventional cell.", "The remaining notes are on the crystal's structure and ground state.", "Few compounds of Pa have been made, so a missing competing phase is likelier than usual.", "A partly filled 5f shell has several states in r²SCAN, and a calculation can end in one that is up to 0.1 eV per atom above the lowest, with another gap and another ranking of the magnetic orders.", "r²SCAN puts the filled 5f levels of protactinium too high and the empty ones too low, so the real gap may be much wider than r²SCAN's.", "With spin–orbit coupling a gap in r²SCAN+rVV10 is usually too narrow, so it needn't be nearer the real one than the gap without.", "r²SCAN+rVV10 can choose the wrong magnetic order, or give one to a crystal that really has none."], "caution": "Some of these results are doubtful; see the notes after them.", "values": {"electron_mass_mₑ": 3.8, "electron_masses_by_direction_mₑ": {"along b": 2.7, "at 4° from a": 3.0, "at 4° from the normal to the ab plane": 11}, "electron_density_of_states_mass_mₑ": 5.1, "effective_density_of_conduction_states_at_300_K_per_cm3": 2.9e+20, "conduction_bottom_at": "zone-boundary point k = (0.5, 0.5, −0.5)", "distance_to_the_next_conduction_band_of_its_spin_eV": 0.0, "distance_to_the_conduction_bottom_of_the_other_spin_eV": 0.11, "hole_mass_mₑ": "over 50", "hole_masses_by_direction_mₑ": {"at 6° from a": "over 50", "along b": "over 50", "at 6° from the normal to the ab plane": "over 50"}, "hole_density_of_states_mass_mₑ": 13, "effective_density_of_valence_states_at_300_K_per_cm3": 1.2e+21, "valence_top_at": "Γ", "distance_to_the_next_valence_band_of_its_spin_eV": 1.77, "distance_to_the_valence_top_of_the_other_spin_eV": 1.81}, "structure": {"cell": {"a": 7.56, "b": 12.969, "c": 8.001, "beta": 108.5}, "sites": [["K", "4g", 0, 0.1702, 0], ["La", "4h", 0, 0.3344, 0.5], ["Pa", "2c", 0, 0, 0.5], ["Se", "4i", 0.2456, 0, 0.2909], ["Se", "8j", 0.2296, 0.1608, 0.7089]], "relaxed_in": "r²SCAN+rVV10", "starting_structure": "a calculated one from the Alexandria database"}, "ground_state": {"method": "r²SCAN+rVV10", "program": "dft", "energy_above_hull_meV_per_atom": 45, "magnetic_order": "ferromagnetic", "kind_of_order_is_decided_in_this_method": false}, "notes_on_the_results": {"notes": ["Holes, whose edge lies at Γ: 71 mₑ at 6° from a, 120 along b and 300 at 6° from the normal to the ab plane, with a harmonic mean of 120. Their density-of-states mass, that of one band with both spins which would hold as many carriers as all their valleys do, is 13.2 mₑ. At the edge's own wavevector, the next band of its spin lies 1.96 eV lower. Among the states within 0.1 eV of the edge, that vertical distance falls to about 1.77 eV. The other spin's edge lies about 1.81 eV lower.", "HSE06 puts the conduction bottom near k = (0, 0.97, 0), so the electrons' masses may differ from these.", "HSE06 puts the valence top near k = (0, 0.97, 0), so the holes' masses may differ from these.", "The gap of these bands, 0.85 eV, is well under HSE06's, 2.17, so their edges may be other states than the real ones, or have other shapes.", "The remaining notes are on the crystal's structure and ground state.", "The ground state's moments on protactinium are the spins alone, without the orbital moments that spin–orbit coupling brings. The real moments on protactinium, and their order, may be quite different, or they may vanish.", "The magnetic order is undecided, since the lowest states are too close to rank with confidence. The spins lie 7.5 Å or more apart and hardly couple, so they would be paramagnetic at all but the lowest temperatures."], "on_the_method": {"known_error": "We have no test on magnets or on bands as narrow as its electrons' and holes', whose masses depend strongly on the functional, and whose real carriers often hop as small polarons."}}, "run_times": {"this_property": ["r²SCAN+rVV10 single point with band energies, 5 runs (11 atoms, 108 k-points, spin-polarised): from 16 s (bands at 55 k-points) to 80 s (bands at 320 k-points) on 16 vCPUs, summing to 4.2 min.", "BoltzTraP2, band interpolation and Boltzmann transport (11 atoms, 10 bands, 572 irreducible k-points): 8 s on 4 vCPUs (AMD EPYC).", "Together these used 67 vCPU-minutes."]}}